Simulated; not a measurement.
{"formula": "Cs3MnCl7", "space_group": "P4/mbm", "property": "effective masses", "method": {"name": "r²SCAN+U+rVV10 without spin–orbit coupling or phonons, as the bare bands' conductivity masses, averaged over each edge's carriers at 300 K", "program": "The DFT code and BoltzTraP2 26.3.1"}, "notes": ["A carrier's mass is the harmonic mean over directions.", "The distance to the next band is the least at one k-point, among the states within 0.1 eV of the edge.", "A density-of-states mass is that of one band with both spins which would hold as many carriers.", "Spin–orbit coupling splits a degenerate valence top, and can make the holes' density-of-states mass lighter.", "The moments are held in their order, which a real crystal may have lost at 300 K. Another order, even of nearly the same energy, can halve or double a heavy mass.", "Values are capped at 50 mₑ. A heavier mass is only rough, and the interpolation's noise can make it far too light.", "These masses can depend strongly on the U, and with the same U two codes differed by a quarter in one of our tests. Real carriers in such a crystal may hop as small polarons, which are left out.", "The remaining notes are on the crystal's structure and ground state.", "In our tests on five chlorides and bromides, the gap in r²SCAN with a U was up to 1.5 eV too narrow.", "r²SCAN+U+rVV10 can choose the wrong magnetic order, or give one to a crystal that really has none."], "caution": "Some of these results are doubtful; see the notes after them.", "values": {"electron_mass_mₑ": 7.3, "electron_masses_by_direction_mₑ": {"in the ab plane": "over 50", "along c": 2.5}, "electron_density_of_states_mass_mₑ": 7.6, "effective_density_of_conduction_states_at_300_K_per_cm3": 5.2e+20, "conduction_bottom_at": "A", "distance_to_the_next_conduction_band_of_its_spin_eV": 0.0, "distance_to_the_conduction_bottom_of_the_other_spin_eV": 1.69, "hole_mass_mₑ": 4.0, "hole_masses_by_direction_mₑ": {"in the ab plane": 4.8, "along c": 2.9}, "hole_density_of_states_mass_mₑ": 17, "effective_density_of_valence_states_at_300_K_per_cm3": 1.7e+21, "valence_top_at": "Γ", "distance_to_the_next_valence_band_of_its_spin_eV": 0.0, "distance_to_the_valence_top_of_the_other_spin_eV": 0.01}, "structure": {"cell": {"a": 9.756, "c": 7.131}, "sites": [["Cs", "2a", 0, 0, 0], ["Cs", "4h", 0.1792, 0.6792, 0.5], ["Mn", "2d", 0, 0.5, 0], ["Cl", "2b", 0, 0, 0.5], ["Cl", "4g", 0.1655, 0.6655, 0], ["Cl", "8k", 0.3829, 0.8829, 0.2272]], "relaxed_in": "r²SCAN+U+rVV10 (U = 1.7 eV on Mn)", "starting_structure": "a calculated one from the Alexandria database"}, "ground_state": {"method": "r²SCAN+U+rVV10", "program": "dft", "energy_above_hull_meV_per_atom": 30, "magnetic_order": "ferromagnetic", "kind_of_order_is_decided_in_this_method": false}, "notes_on_the_results": {"notes": ["Electrons, whose edge lies at A: 270 mₑ in the ab plane and 2.48 along c, with a harmonic mean of 7.30. Their density-of-states mass, that of one band with both spins which would hold as many carriers as all their valleys do, is 7.58 mₑ. Two bands of one spin meet at the edge, to within 5 meV. The other spin's edge lies about 1.69 eV higher.", "Two bands of one spin meet at the valence top, to within 5 meV.", "The gap of these bands, 0.96 eV, is well under HSE06's, 1.85, but HSE06 can overstate the gaps of such compounds, so either may be the nearer.", "A check of the slopes at some points suggests that the interpolation makes the holes about 11% too heavy.", "The remaining notes are on the crystal's structure and ground state.", "The magnetic order is undecided, since the lowest states are too close to rank with confidence.", "The gap depends on the order: in r²SCAN+U+rVV10 and on the same k-points, another state, with opposed spins and no net moment, has a gap that is 0.08 eV wider."], "on_the_method": {"known_error": "We have no test on magnets or on bands as narrow as its electrons' and holes', whose masses depend strongly on the functional and the U, and whose real carriers often hop as small polarons."}}, "run_times": {"this_property": ["r²SCAN+U+rVV10 single point with band energies, 7 runs (22 atoms, 72 k-points, spin-polarised): from 28 s (bands at 1 k-point) to 5.0 min (bands at 320 k-points) on 16 vCPUs, summing to 15 min.", "BoltzTraP2, band interpolation and Boltzmann transport (22 atoms, 20 bands, 365 irreducible k-points): 9 s on 4 vCPUs (AMD EPYC).", "Together these used 4.1 vCPU-hours."]}}